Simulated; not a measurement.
{"formula": "Cd(H2PO3)2·H2O", "space_group": "P-1", "property": "infrared spectrum", "method": {"name": "r²SCAN+rVV10, from the harmonic vibrations at Γ and the Born charges, with the response to a field in r²SCAN", "program": "dft", "known_error": "In our tests of r²SCAN on 200 measured infrared and Raman lines of 41 crystals, half of the frequencies were within 1.6% and nine in ten within 7%, soft ones worst, but no intensity was compared with a measurement."}, "notes": ["By symmetry, the optical modes are 48Ag, seen in Raman spectra alone; and 45Au, seen in infrared spectra alone.", "Only a few kinds of bond are examined in naming a mode's motion, so it may also stretch others.", "The lines are at their harmonic, transverse frequencies. Stability away from Γ wasn't calculated. Intensities are areas, averaged over directions and for a mole of the formula as it's written. A relative one has the largest as 100, and is null where symmetry forbids the line. Only the main shares of the kinetic energy are given.", "The remaining notes are on the crystal's structure and ground state.", "The gap in r²SCAN+rVV10 is typically 20 to 30% too narrow, by our tests."], "caution": "Some of these results are doubtful; see the notes after them.", "values": {"infrared_active_lines": 45, "strongest_line_cm-1": 2741, "its_intensity_km_per_mol": 4286, "total_intensity_km_per_mol": 15819, "highest_polar_longitudinal_frequency_cm-1": 3630, "lines": [{"frequency_cm-1": 54, "symmetry": "Ag", "relative_intensity": null, "raman_active": true, "kinetic_energy": "O 54%, Cd 29%"}, {"frequency_cm-1": 64, "symmetry": "Ag", "relative_intensity": null, "raman_active": true, "kinetic_energy": "Cd 52%, O 32%"}, {"frequency_cm-1": 83, "symmetry": "Ag", "relative_intensity": null, "raman_active": true, "kinetic_energy": "O 69%, Cd 21%"}, {"frequency_cm-1": 83, "symmetry": "Ag", "relative_intensity": null, "raman_active": true, "kinetic_energy": "O 85%"}, {"frequency_cm-1": 85, "symmetry": "Au", "relative_intensity": 0, "raman_active": false, "kinetic_energy": "O 75%"}, {"frequency_cm-1": 92, "symmetry": "Ag", "relative_intensity": null, "raman_active": true, "kinetic_energy": "Cd 43%, O 41%"}, {"frequency_cm-1": 94, "symmetry": "Ag", "relative_intensity": null, "raman_active": true, "kinetic_energy": "O 70%"}, {"frequency_cm-1": 98, "symmetry": "Au", "relative_intensity": 0, "raman_active": false, "kinetic_energy": "O 76%"}, {"frequency_cm-1": 109, "symmetry": "Au", "relative_intensity": 0, "raman_active": false, "kinetic_energy": "O 52%, Cd 30%, P 15%"}, {"frequency_cm-1": 111, "symmetry": "Au", "relative_intensity": 1, "raman_active": false, "kinetic_energy": "O 71%, Cd 22%", "motion": "shifts H₂O groups"}, {"frequency_cm-1": 115, "symmetry": "Ag", "relative_intensity": null, "raman_active": true, "kinetic_energy": "O 72%", "motion": "turns H₂PO₃ groups"}, {"frequency_cm-1": 123, "symmetry": "Ag", "relative_intensity": null, "raman_active": true, "kinetic_energy": "O 52%, Cd 24%, P 21%", "motion": "shifts H₂PO₃ groups"}, {"frequency_cm-1": 125, "symmetry": "Ag", "relative_intensity": null, "raman_active": true, "kinetic_energy": "O 52%, Cd 31%"}, {"frequency_cm-1": 129, "symmetry": "Au", "relative_intensity": 1, "raman_active": false, "kinetic_energy": "O 67%, Cd 18%"}, {"frequency_cm-1": 132, "symmetry": "Au", "relative_intensity": 0, "raman_active": false, "kinetic_energy": "O 48%, Cd 26%, P 22%"}, {"frequency_cm-1": 143, "symmetry": "Ag", "relative_intensity": null, "raman_active": true, "kinetic_energy": "O 73%, P 16%"}, {"frequency_cm-1": 146, "symmetry": "Au", "relative_intensity": 0, "raman_active": false, "kinetic_energy": "O 92%", "motion": "turns H₂PO₃ groups"}, {"frequency_cm-1": 159, "symmetry": "Au", "relative_intensity": 0, "raman_active": false, "kinetic_energy": "O 72%", "motion": "turns H₂PO₃ groups"}, {"frequency_cm-1": 164, "symmetry": "Ag", "relative_intensity": null, "raman_active": true, "kinetic_energy": "O 76%", "motion": "turns H₂PO₃ groups"}, {"frequency_cm-1": 182, "symmetry": "Ag", "relative_intensity": null, "raman_active": true, "kinetic_energy": "O 69%, P 17%"}, {"frequency_cm-1": 183, "symmetry": "Au", "relative_intensity": 0, "raman_active": false, "kinetic_energy": "O 73%"}, {"frequency_cm-1": 204, "symmetry": "Ag", "relative_intensity": null, "raman_active": true, "kinetic_energy": "O 67%, P 22%"}, {"frequency_cm-1": 208, "symmetry": "Au", "relative_intensity": 2, "raman_active": false, "kinetic_energy": "O 77%"}, {"frequency_cm-1": 220, "symmetry": "Ag", "relative_intensity": null, "raman_active": true, "kinetic_energy": "O 72%, P 17%"}, {"frequency_cm-1": 226, "symmetry": "Au", "relative_intensity": 2, "raman_active": false, "kinetic_energy": "O 60%, P 26%"}, {"frequency_cm-1": 249, "symmetry": "Ag", "relative_intensity": null, "raman_active": true, "kinetic_energy": "O 61%, P 19%, Cd 15%"}, {"frequency_cm-1": 250, "symmetry": "Au", "relative_intensity": 0, "raman_active": false, "kinetic_energy": "O 70%, P 22%"}, {"frequency_cm-1": 262, "symmetry": "Ag", "relative_intensity": null, "raman_active": true, "kinetic_energy": "O 68%, P 23%", "motion": "stretches Cd–O"}, {"frequency_cm-1": 266, "symmetry": "Au", "relative_intensity": 0, "raman_active": false, "kinetic_energy": "O 61%, P 20%", "motion": "stretches Cd–O"}, {"frequency_cm-1": 274, "symmetry": "Ag", "relative_intensity": null, "raman_active": true, "kinetic_energy": "O 76%", "motion": "turns H₂PO₃ groups"}, {"frequency_cm-1": 287, "symmetry": "Au", "relative_intensity": 2, "raman_active": false, "kinetic_energy": "O 80%", "motion": "turns H₂PO₃ groups"}, {"frequency_cm-1": 339, "symmetry": "Au", "relative_intensity": 0, "raman_active": false, "kinetic_energy": "O 81%", "motion": "shifts H₂O groups"}, {"frequency_cm-1": 342, "symmetry": "Ag", "relative_intensity": null, "raman_active": true, "kinetic_energy": "O 78%", "motion": "shifts H₂O groups"}, {"frequency_cm-1": 399, "symmetry": "Au", "relative_intensity": 3, "raman_active": false, "kinetic_energy": "O 79%", "motion": "bends H₂PO₃ groups"}, {"frequency_cm-1": 402, "symmetry": "Ag", "relative_intensity": null, "raman_active": true, "kinetic_energy": "O 78%, P 15%", "motion": "bends H₂PO₃ groups"}, {"frequency_cm-1": 437, "symmetry": "Au", "relative_intensity": 0, "raman_active": false, "kinetic_energy": "O 78%", "motion": "bends H₂PO₃ groups"}, {"frequency_cm-1": 438, "symmetry": "Ag", "relative_intensity": null, "raman_active": true, "kinetic_energy": "O 73%", "motion": "bends H₂PO₃ groups"}, {"frequency_cm-1": 462, "symmetry": "Ag", "relative_intensity": null, "raman_active": true, "kinetic_energy": "O 85%", "motion": "bends H₂PO₃ groups"}, {"frequency_cm-1": 463, "symmetry": "Au", "relative_intensity": 3, "raman_active": false, "kinetic_energy": "O 83%", "motion": "bends H₂PO₃ groups"}, {"frequency_cm-1": 487, "symmetry": "Au", "relative_intensity": 10, "raman_active": false, "kinetic_energy": "H 79%, O 16%", "motion": "turns H₂O groups"}, {"frequency_cm-1": 489, "symmetry": "Ag", "relative_intensity": null, "raman_active": true, "kinetic_energy": "H 60%, O 32%"}, {"frequency_cm-1": 502, "symmetry": "Au", "relative_intensity": 4, "raman_active": false, "kinetic_energy": "O 78%, P 17%", "motion": "bends H₂PO₃ groups"}, {"frequency_cm-1": 517, "symmetry": "Ag", "relative_intensity": null, "raman_active": true, "kinetic_energy": "O 70%, H 20%", "motion": "bends H₂PO₃ groups"}, {"frequency_cm-1": 532, "symmetry": "Au", "relative_intensity": 4, "raman_active": false, "kinetic_energy": "O 55%, P 29%, H 16%", "motion": "bends H₂PO₃ groups"}, {"frequency_cm-1": 544, "symmetry": "Au", "relative_intensity": 2, "raman_active": false, "kinetic_energy": "O 57%, P 36%", "motion": "bends H₂PO₃ groups"}, {"frequency_cm-1": 545, "symmetry": "Ag", "relative_intensity": null, "raman_active": true, "kinetic_energy": "O 47%, P 33%, H 19%", "motion": "bends H₂PO₃ groups"}, {"frequency_cm-1": 559, "symmetry": "Ag", "relative_intensity": null, "raman_active": true, "kinetic_energy": "O 58%, P 36%", "motion": "bends H₂PO₃ groups"}, {"frequency_cm-1": 652, "symmetry": "Ag", "relative_intensity": null, "raman_active": true, "kinetic_energy": "H 91%", "motion": "turns H₂O groups"}, {"frequency_cm-1": 655, "symmetry": "Au", "relative_intensity": 7, "raman_active": false, "kinetic_energy": "H 93%", "motion": "turns H₂O groups"}, {"frequency_cm-1": 682, "symmetry": "Au", "relative_intensity": 4, "raman_active": false, "kinetic_energy": "H 94%", "motion": "turns H₂O groups"}, {"frequency_cm-1": 708, "symmetry": "Ag", "relative_intensity": null, "raman_active": true, "kinetic_energy": "H 94%", "motion": "turns H₂O groups"}, {"frequency_cm-1": 792, "symmetry": "Au", "relative_intensity": 6, "raman_active": false, "kinetic_energy": "H 95%", "motion": "bends H₂PO₃ groups"}, {"frequency_cm-1": 808, "symmetry": "Ag", "relative_intensity": null, "raman_active": true, "kinetic_energy": "H 92%", "motion": "bends H₂PO₃ groups"}, {"frequency_cm-1": 866, "symmetry": "Ag", "relative_intensity": null, "raman_active": true, "kinetic_energy": "H 91%", "motion": "bends H₂PO₃ groups"}, {"frequency_cm-1": 876, "symmetry": "Au", "relative_intensity": 0, "raman_active": false, "kinetic_energy": "H 88%", "motion": "bends H₂PO₃ groups"}, {"frequency_cm-1": 912, "symmetry": "Au", "relative_intensity": 7, "raman_active": false, "kinetic_energy": "O 67%, P 21%", "motion": "stretches P–O"}, {"frequency_cm-1": 914, "symmetry": "Ag", "relative_intensity": null, "raman_active": true, "kinetic_energy": "O 68%, P 23%", "motion": "stretches P–O"}, {"frequency_cm-1": 954, "symmetry": "Au", "relative_intensity": 5, "raman_active": false, "kinetic_energy": "O 77%, P 18%", "motion": "stretches P–O"}, {"frequency_cm-1": 955, "symmetry": "Ag", "relative_intensity": null, "raman_active": true, "kinetic_energy": "O 73%, P 17%", "motion": "stretches P–O"}, {"frequency_cm-1": 980, "symmetry": "Au", "relative_intensity": 6, "raman_active": false, "kinetic_energy": "H 87%", "motion": "bends H₂PO₃ groups"}, {"frequency_cm-1": 982, "symmetry": "Ag", "relative_intensity": null, "raman_active": true, "kinetic_energy": "H 83%", "motion": "bends H₂PO₃ groups"}, {"frequency_cm-1": 1002, "symmetry": "Ag", "relative_intensity": null, "raman_active": true, "kinetic_energy": "H 90%", "motion": "bends H₂PO₃ groups"}, {"frequency_cm-1": 1003, "symmetry": "Au", "relative_intensity": 2, "raman_active": false, "kinetic_energy": "H 85%", "motion": "bends H₂PO₃ groups"}, {"frequency_cm-1": 1026, "symmetry": "Au", "relative_intensity": 19, "raman_active": false, "kinetic_energy": "O 65%, P 24%", "motion": "stretches P–O symmetrically"}, {"frequency_cm-1": 1043, "symmetry": "Ag", "relative_intensity": null, "raman_active": true, "kinetic_energy": "H 89%", "motion": "bends H₂PO₃ groups"}, {"frequency_cm-1": 1043, "symmetry": "Au", "relative_intensity": 4, "raman_active": false, "kinetic_energy": "H 90%", "motion": "bends H₂PO₃ groups"}, {"frequency_cm-1": 1050, "symmetry": "Ag", "relative_intensity": null, "raman_active": true, "kinetic_energy": "H 53%, O 34%", "motion": "bends H₂PO₃ groups"}, {"frequency_cm-1": 1051, "symmetry": "Au", "relative_intensity": 2, "raman_active": false, "kinetic_energy": "H 84%", "motion": "bends H₂PO₃ groups"}, {"frequency_cm-1": 1055, "symmetry": "Ag", "relative_intensity": null, "raman_active": true, "kinetic_energy": "H 44%, O 41%, P 16%"}, {"frequency_cm-1": 1075, "symmetry": "Ag", "relative_intensity": null, "raman_active": true, "kinetic_energy": "O 64%, P 33%", "motion": "stretches P–O symmetrically"}, {"frequency_cm-1": 1081, "symmetry": "Au", "relative_intensity": 8, "raman_active": false, "kinetic_energy": "O 61%, P 33%", "motion": "stretches P–O"}, {"frequency_cm-1": 1115, "symmetry": "Au", "relative_intensity": 16, "raman_active": false, "kinetic_energy": "O 56%, P 41%", "motion": "stretches P–O antisymmetrically"}, {"frequency_cm-1": 1126, "symmetry": "Ag", "relative_intensity": null, "raman_active": true, "kinetic_energy": "O 58%, P 40%", "motion": "stretches P–O antisymmetrically"}, {"frequency_cm-1": 1145, "symmetry": "Ag", "relative_intensity": null, "raman_active": true, "kinetic_energy": "O 57%, P 40%", "motion": "stretches P–O antisymmetrically"}, {"frequency_cm-1": 1159, "symmetry": "Au", "relative_intensity": 18, "raman_active": false, "kinetic_energy": "O 56%, P 40%", "motion": "stretches P–O antisymmetrically"}, {"frequency_cm-1": 1297, "symmetry": "Ag", "relative_intensity": null, "raman_active": true, "kinetic_energy": "H 91%", "motion": "bends H₂PO₃ groups"}, {"frequency_cm-1": 1299, "symmetry": "Au", "relative_intensity": 7, "raman_active": false, "kinetic_energy": "H 91%", "motion": "bends H₂PO₃ groups"}, {"frequency_cm-1": 1311, "symmetry": "Au", "relative_intensity": 3, "raman_active": false, "kinetic_energy": "H 91%", "motion": "bends H₂PO₃ groups"}, {"frequency_cm-1": 1317, "symmetry": "Ag", "relative_intensity": null, "raman_active": true, "kinetic_energy": "H 92%", "motion": "bends H₂PO₃ groups"}, {"frequency_cm-1": 1614, "symmetry": "Ag", "relative_intensity": null, "raman_active": true, "kinetic_energy": "H 93%", "motion": "bends H₂O groups"}, {"frequency_cm-1": 1615, "symmetry": "Au", "relative_intensity": 1, "raman_active": false, "kinetic_energy": "H 93%", "motion": "bends H₂O groups"}, {"frequency_cm-1": 2500, "symmetry": "Au", "relative_intensity": 2, "raman_active": false, "kinetic_energy": "H 97%", "motion": "stretches P–H"}, {"frequency_cm-1": 2504, "symmetry": "Ag", "relative_intensity": null, "raman_active": true, "kinetic_energy": "H 97%", "motion": "stretches P–H"}, {"frequency_cm-1": 2544, "symmetry": "Ag", "relative_intensity": null, "raman_active": true, "kinetic_energy": "H 97%", "motion": "stretches P–H"}, {"frequency_cm-1": 2547, "symmetry": "Au", "relative_intensity": 0, "raman_active": false, "kinetic_energy": "H 97%", "motion": "stretches P–H"}, {"frequency_cm-1": 2734, "symmetry": "Ag", "relative_intensity": null, "raman_active": true, "kinetic_energy": "H 93%", "motion": "stretches O–H"}, {"frequency_cm-1": 2741, "symmetry": "Au", "relative_intensity": 100, "raman_active": false, "kinetic_energy": "H 93%", "motion": "stretches O–H"}, {"frequency_cm-1": 2901, "symmetry": "Au", "relative_intensity": 59, "raman_active": false, "kinetic_energy": "H 93%", "motion": "stretches O–H"}, {"frequency_cm-1": 2909, "symmetry": "Ag", "relative_intensity": null, "raman_active": true, "kinetic_energy": "H 93%", "motion": "stretches O–H"}, {"frequency_cm-1": 3436, "symmetry": "Ag", "relative_intensity": null, "raman_active": true, "kinetic_energy": "H 95%", "motion": "stretches O–H"}, {"frequency_cm-1": 3447, "symmetry": "Au", "relative_intensity": 28, "raman_active": false, "kinetic_energy": "H 95%", "motion": "stretches O–H"}, {"frequency_cm-1": 3609, "symmetry": "Ag", "relative_intensity": null, "raman_active": true, "kinetic_energy": "H 93%", "motion": "stretches O–H"}, {"frequency_cm-1": 3609, "symmetry": "Au", "relative_intensity": 27, "raman_active": false, "kinetic_energy": "H 94%", "motion": "stretches O–H"}]}, "structure": {"cell": {"a": 6.739, "b": 7.369, "c": 7.902, "alpha": 113.59, "beta": 111, "gamma": 94.9}, "sites": [["Cd", "2i", 0.0706, 0.2651, 0.3712], ["H", "2i", 0.1368, 0.8435, 0.0646], ["H", "2i", 0.1357, 0.4377, 0.9404], ["H", "2i", 0.31, 0.7698, 0.9758], ["H", "2i", 0.3714, 0.9501, 0.5994], ["H", "2i", 0.3944, 0.2551, 0.1264], ["H", "2i", 0.4841, 0.3104, 0.6987], ["P", "2i", 0.188, 0.2582, 0.8401], ["P", "2i", 0.3888, 0.7477, 0.5311], ["O", "2i", -0.0018, 0.0799, 0.7678], ["O", "2i", 0.1577, 0.7758, 0.9397], ["O", "2i", 0.1908, 0.6217, 0.5213], ["O", "2i", 0.2508, 0.2716, 0.6788], ["O", "2i", 0.3686, 0.6744, 0.3094], ["O", "2i", 0.3888, 0.2529, 0.3262], ["O", "2i", 0.4083, 0.2571, 0.0043]], "relaxed_in": "r²SCAN+rVV10", "starting_structure": "a measured one from the Crystallography Open Database"}, "ground_state": {"method": "r²SCAN+rVV10", "program": "dft", "energy_above_hull_meV_per_atom": 9, "magnetic_order": "none"}, "notes_on_the_results": {"notes": ["The Born charges, as means over directions and each element's atoms, are 2.46 for Cd, 0.42 for H, 2.86 for P and −1.53 for O. A line's dipole needn't follow from the mean Born charges, since their principal values run from −0.25 to 1.94 for H, from 1.92 to 3.57 for P and from −2.74 to −0.79 for O.", "A proton lies in a short hydrogen bond, which harmonic vibrations describe poorly."]}, "run_times": {"this_property": ["r²SCAN+rVV10 finite-difference Γ-point phonons with their ground state (32 atoms, 36 k-points): 12 min on 16 vCPUs (AMD EPYC).", "r²SCAN DFPT permittivity and Born charges with their ground state (32 atoms, 36 k-points, further k-points of its own for the field's response): 30 s on 16 vCPUs (Intel Xeon).", "Together these used 3.4 vCPU-hours."]}}